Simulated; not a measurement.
{"fragment": "Cu(hfac)(vtms)", "formula": "CuSiC10H13O2F6", "abbreviations": {"vtms": "vinyltrimethylsilane, SiC5H12", "hfac": "hexafluoroacetylacetonate, C5HO2F6"}, "face": "Cu(111)", "about": "Part of a network of reactions for the thermal atomic layer deposition of Cu on itself. The slab was cut from the crystal at rev-vdW-DF2's lattice (a = 3.608 Å), and is 6.2 Å thick, with its lowest 50% of atoms held. In rev-vdW-DF2's tests of this slab with Cl, CO and an adatom, a finer k-mesh than the energies' moved an energy of adsorption by up to 0.02 eV (1.4%), a wider cell (where the site was the same) by 0.03 eV (2.2%), and more held layers by 0.04 eV (3.0%), where the percentages are of those energies' mean size.", "method": "Plane-wave PAW DFT. rev-vdW-DF2 made the structures and vibrations, from starts that learned potentials proposed, and r²SCAN+rVV10, optB88-vdW and RPBE are single points on those structures. optB88-vdW is close kin to rev-vdW-DF2, so their agreement shows little, and RPBE has no dispersion, so it binds large fragments too weakly. A star marks what is adsorbed. Each fragment is alone in its cell on a clean face, where a film that grows is crowded and rough. Energies are electronic, with no zero-point energy unless they say so. The slab is Cu100, with its lowest 50 atoms held, in a cell of 1.41 nm² by 25 Å, with a dipole correction. Its k-mesh is 2×2 shifted for structures and 3×3 shifted for energies, which are extrapolated from a Gaussian smearing of 0.2 eV. Each energy had a search for lower electronic states. rev-vdW-DF2's also tested for a magnet, and the other methods have spin only where it found one. Free molecules and solids were relaxed in rev-vdW-DF2 too, in cells and meshes of their own, and each method has one cutoff for them and the slab. Atoms count as bonded within 1.22 times the sum of their covalent radii plus 0.1 Å, and hollows of different stacking aren't told apart. Wavenumbers are with the slab held still, so by the reduced mass the stretch of a bond to one of its atoms is too low, by up to about half where that atom is much the lighter.", "search": "The learned potential PET-MAD relaxed 112 starts, which were made by bringing the free molecule down onto the face, and as that could put its centre on the slab, 72 more that were docked. It then tried 96 changes to the lowest. Another learned potential relaxed 144 more starts. DFT relaxed 4 of the proposed structures.", "known_errors": ["Against 9 binding energies of H, O and small molecules on Ru, Rh and Ir, derived from measurements, the mean absolute error was 0.33 eV (29% of the mean size) in rev-vdW-DF2, 0.49 (43%) in r²SCAN+rVV10, 0.33 (29%) in optB88-vdW and 0.29 (25%) in RPBE. In rev-vdW-DF2, all of them were too strong. RPBE's error is mostly that of NH₃ and two alkanes, which it binds too weakly or not at all. In rev-vdW-DF2, 7 differences between them of over 0.2 eV (0.61 on average) were 25% off, and 100% had the right sign. So rev-vdW-DF2 missed our pass mark (0.2 eV and 25%, with differences under 50% off and 85% right in sign). Trends between faces are barely tested. No measured case had a halogen, a precursor or a large ligand, or was on Mo or a compound.", "In all 26 whole reactions that were checked against tabulated enthalpies (of metal halides, carbonyls and RuO₄), all four methods put the way from the gaseous precursor to the film too far uphill, by a mean 1.6 to 1.9 eV a molecule (47% to 57% of the mean size). Their spread doesn't show this error, and how it's shared among the steps is unknown.", "A random 75 early fragments were searched again, about three times as hard and from another seed. In rev-vdW-DF2 that found a state over 0.1 eV lower (3% of a mean formation energy) in 6 of them, by at most 0.8 eV. The larger ones among them had had about 50 to 65 starts on PET-MAD, where later ones have 112."], "adsorption_energy_eV": {"reaction": "Cu(hfac)(vtms)(g) → Cu(hfac)(vtms)*", "rev-vdW-DF2": -1.21, "r²SCAN+rVV10": -1.69, "optB88-vdW": -1.57, "RPBE": 0.81, "range": "2.50 eV, 189% of their mean size (0.48 eV without RPBE)", "signs": "differ, but only by RPBE's"}, "formation_energy_eV": {"reaction": "Cu(solid) + 10 CH4(g) + SiH4(g) + 2 H2O(g) + 6 HF(g) → Cu(hfac)(vtms)* + 20.5 H2(g)", "rev-vdW-DF2": 11.71, "r²SCAN+rVV10": 12.34, "optB88-vdW": 10.98, "RPBE": 15.94, "range": "4.96 eV, 39% of their mean size (1.36 eV without RPBE)", "signs": "agree"}, "desorption": {"about": "Whole, by detailed balance with an ideal gas, assuming that every collision sticks with no barrier, on 15 sites a nm². It may react sooner. The adsorbate's atoms vibrate harmonically on a rigid slab, with imaginary modes and those under 50 cm⁻¹ raised to that, which understates the entropy of what is loosely bound.", "°C": [200, 300, 400], "rev-vdW-DF2_zero_point_change_on_adsorbing_eV": -0.04, "free_energy_of_adsorption_at_10_Pa_eV": {"rev-vdW-DF2": [0.14, 0.42, 0.69], "r²SCAN+rVV10": [-0.33, -0.06, 0.22], "optB88-vdW": [-0.22, 0.06, 0.33]}, "log10_rate_constant_per_s": {"rev-vdW-DF2": [5.1, 7.3, 8.7], "r²SCAN+rVV10": [0.1, 3.1, 5.2], "optB88-vdW": [1.3, 4.1, 6.0], "range": [5.0, 4.2, 3.5]}, "unbound_at_this_structure_or_too_weakly_bound_for_a_rate_in": ["RPBE"]}, "in_rev-vdW-DF2": {"bonded": "Cu to 3 Cu", "bonds_to_the_slab_Å": {"Cu1–Cu(s)": [2.5, 2.55, 2.58]}, "own_bonds_Å": {"Cu1–C2": 2.15, "Cu1–C5": 2.14, "C2–C5": 1.38, "C5–Si7": 1.9, "Si7–C8": 1.88, "Si7–C12": 1.88, "Si7–C16": 1.88, "Cu1–O20": 2.03, "O20–C21": 1.27, "C21–C22": 1.4, "C22–C24": 1.41, "Cu1–O25": 2.22, "C24–O25": 1.26, "C24–C26": 1.55, "C26–F27": 1.34, "C26–F28": 1.36, "C26–F29": 1.36, "C21–C30": 1.55, "C30–F31": 1.36, "C30–F32": 1.35, "C30–F33": 1.35}, "bader_charge_e": -0.3, "bader_charges_e": {"Cu1": 0.54, "C2": -0.12, "C5": -0.72, "Si7": 2.79, "C8": -0.7, "C12": -0.72, "C16": -0.72, "O20": -1.12, "C21": 0.83, "C22": -0.05, "C24": 0.87, "O25": -1.12, "C26": 1.73, "F27": -0.64, "F28": -0.62, "F29": -0.64, "C30": 1.73, "F31": -0.62, "F32": -0.64, "F33": -0.64}, "work_function_eV": {"clean": 5.04, "with_it": 4.86}, "d_band_centre_of_the_bonded_atoms_when_clean_eV": -2.45, "largest_move_of_a_slab_atom_Å": 0.05, "wavenumbers_cm-1": "12 20 25 26 32 40 41 46 47 51 70 80 89 99 110 114 121 131 152 154 156 167 171 177 199 203 222 233 240 246 286 296 324 344 360 383 429 455 486 502 548 559 566 627 642 648 660 679 681 692 709 741 744 755 779 788 827 831 838 917 938 952 1015 1054 1062 1068 1110 1126 1132 1201 1228 1231 1233 1242 1261 1347 1384 1390 1390 1402 1411 1414 1464 1490 1508 1589 2887 2909 2939 2974 2980 2986 3002 3012 3013 3019 3019 3083 3129", "poses_and_their_eV_above_it_on_the_structures_mesh": [["Cu to 3 Cu", 0.0], ["Cu to 2 Cu; O to 2 Cu; C to 1 Cu (×2); O to 1 Cu", 0.34]], "structure_Å": "Cu1 0.00 0.00 2.07; C2 1.09 1.53 3.11; H3 2.08 1.05 3.15; H4 1.05 2.49 2.58; C5 0.04 1.12 3.90; H6 0.22 0.25 4.55; Si7 -1.50 2.16 4.28; C8 -1.55 2.30 6.15; H9 -2.41 2.91 6.47; H10 -1.65 1.31 6.63; H11 -0.64 2.77 6.55; C12 -1.29 3.85 3.50; H13 -0.39 4.38 3.88; H14 -2.16 4.49 3.71; H15 -1.19 3.78 2.40; C16 -3.09 1.36 3.67; H17 -3.25 0.37 4.12; H18 -3.07 1.22 2.57; H19 -3.95 2.00 3.91; O20 -1.47 -1.25 2.69; C21 -1.31 -2.41 3.18; C22 -0.13 -3.14 3.38; H23 -0.22 -4.14 3.80; C24 1.16 -2.62 3.19; O25 1.50 -1.50 2.74; C26 2.33 -3.52 3.69; F27 3.50 -3.20 3.10; F28 2.48 -3.36 5.03; F29 2.10 -4.84 3.46; C30 -2.62 -3.06 3.71; F31 -2.79 -2.72 5.01; F32 -2.60 -4.41 3.64; F33 -3.70 -2.62 3.03; Cu(s) -1.29 0.91 0.03; Cu(s) -0.03 -1.32 -0.05; Cu(s) 1.24 0.91 0.03"}, "run_times": ["a search for a fragment's poses with the learned potential PET-MAD (133 atoms): 3,437 s on 16 vCPUs (AMD EPYC).", "relaxations with a learned potential, and not DFT (133 atoms): 97 s on one shared H100.", "rev-vdW-DF2 relaxation of a slab, 5 runs (100 to 133 atoms): 52 to 1,506 s each on 16 vCPUs (AMD EPYC, Intel Xeon).", "rev-vdW-DF2 single point on a slab, with a search for lower electronic states, 2 runs (100 atoms): 39 to 812 s each on 16 vCPUs (AMD EPYC, Intel Xeon).", "r²SCAN+rVV10 single point on a slab, with a search for lower electronic states, 2 runs (100 to 133 atoms): 264 to 333 s each on 16 vCPUs (AMD EPYC).", "optB88-vdW single point on a slab, with a search for lower electronic states, 2 runs (100 to 133 atoms): 194 to 360 s each on 16 vCPUs (Intel Xeon).", "RPBE single point on a slab, with a search for lower electronic states, 2 runs (100 to 133 atoms): 118 to 174 s each on 16 vCPUs (Intel Xeon).", "a run of the DFT code that needed more memory (133 atoms): 574 s on 16 vCPUs (AMD EPYC).", "rev-vdW-DF2 single point on a slab, with a search for lower electronic states (133 atoms): 297 s on 32 vCPUs (AMD EPYC).", "rev-vdW-DF2 force constants of an adsorbate by finite differences in the DFT code, 6 runs (133 atoms): 805 to 4,090 s each on 16 vCPUs (AMD EPYC, Intel Xeon)."]}